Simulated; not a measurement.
{"material": "amorphous HfSiO₄", "defect": "interstitial Na", "method": "These results are calculated by density functional theory, in the hybrid HSE06 unless a key names another functional. The film is modelled by 6 periodic cells, with no surface, which were chosen from 8 for a low energy, a wide gap and few dangling bonds. First the learned potential PET-MAD-S 1.6 quenched them from the melt at about 70 K/ps, with springs to keep hot anions from pairing. r²SCAN then aged each by keeping whichever of over 100 local disturbances lowered it, and r²SCAN+rVV10 relaxed it to zero stress. Plain r²SCAN then relaxed its atoms once more. Each site is a random hollow of a cell. The film only relaxes about the defect, and isn't melted or annealed with it, so an impurity that was there during growth may be bonded otherwise. The search can move the defect by a bond or more, and to another place at each charge. Our plane-wave PAW DFT code relaxed each charge at fixed volume and spin, first in r²SCAN (500 eV) from distorted starts and from the neighbouring charges' structures, and then in HSE06 (450 eV) from the best of those, at Γ. Spin–orbit coupling and zero-point motion are left out. Charged cells have Kumagai and Oba's correction, and vertical levels that of Gake et al., both in our own code, with the film's dielectric constants from perturbation theory in r²SCAN, at Γ in one to three of its cells.", "known_error": "In our tests, mostly on vacancies, H and main-group guests in oxides and nitrides, a site's thermodynamic level in HSE06 moved by 0.05 eV in VASP at the same structures (root mean square), by 0.2 in a cell four times as large, and by 0.2 with 60% more starts, which moved a mean of six sites by 0.1. Most hardly moved, and a few by 1 eV or more. Those starts moved HSE06's vertical levels by 0.4 eV, and formation energies in both HSE06 and r²SCAN by 0.2, apart from two sites in Si₃N₄. Where we compared them, HSE06's gaps of such cells lay from about 1.5 eV under measured ones (SiO₂ and AlN) to about 1 over (Nb₂O₅), so whether a level near an edge is in a real film's gap isn't settled.", "check_against_measurements": "In HSE06, eleven vertical levels in amorphous oxides were 0.9 eV from measured absorption, photoemission and detrapping energies (root mean square), which misses our bar of 0.6, though an absorption also has the attraction that these leave out. The error in a change was 1.2 eV, against 2.1 for predicting none. HSE06's thermodynamic levels in two silicate glasses failed against redox potentials in melts: under 80% of pairs were in order, and changes were worse than predicting none. A melt compensates each charge and these cells don't, and the errors follow the defect's charge, by about 1 eV for each unit.", "definitions": "A level is the Fermi level at which two relaxed charges are equal in energy, whatever barrier lies between them. A vertical level keeps the atoms of its first charge, and has no attraction between electron and hole. Each method's edges are its own highest filled and lowest empty levels of the same cell with nothing added. They can be tail states, and they and the film's own traps can lie on the miscoordinated atoms that a fast quench leaves. U is the level at which a charge gains an electron less that at which it loses one. It is given only at sites where every carrier is on or beside the defect, and the spin on the Na changes in both steps with no bond between anions made or broken, so its mean needn't be the difference of the mean levels. A carrier counts as spread if under about half of it lies in a sphere of 15 atoms' volume. So small a cell can't hold a shallow, hydrogen-like state. A state with no unpaired electron is spin-restricted. Each method has its own state of each charge, which is the lowest that it found, except that one with a spread carrier has to be 0.7 eV lower to count, and one with a carrier trapped elsewhere 0.5 eV. Charges that weren't tried can be lower, as the film itself can trap further carriers. A bond is any contact within 0.45 Å of the covalent radii's sum that no third atom bridges at over 80°. Formation energies have the Fermi level at the method's own valence edge, and exchange atoms with bcc Na. They leave out what the glass itself gained, where undoing the defect shows a gain. If the Na held all the change, its formal valence would be the charge. An atom's spin or share is that in its Voronoi cell.", "charges_tried": ["+1", "0"], "site": "3 of 6", "place_angstrom": [5.02, 7.17, 9.31], "the_host_cells_atoms_by_number_of_bonds_in_r2scan": {"Hf": {"5": 3, "6": 9, "7": 6}, "O": {"2": 35, "3": 35, "4": 2}, "Si": {"4": 18}}, "structure_before_relaxing_made_from_the_r2scan_host": {"lattice_angstrom": [[11.518, -0.113, 0.34], [-0.113, 11.461, 0.199], [0.34, 0.199, 11.289]], "positions_angstrom": {"Hf1": [7.66, 9.2, 2.18], "Hf2": [6.88, 6.23, 3.73], "Hf3": [9.66, 10.24, 7.6], "Hf4": [7.88, 3.55, 4.8], "Hf5": [10.28, 5.76, 9.98], "Hf6": [1.87, 8.16, 2.47], "Hf7": [10.61, 1.58, 5.61], "Hf8": [9.3, 8.92, 10.45], "Hf9": [7.27, 6.75, 11.38], "Hf10": [7.3, 0.22, 5.04], "Hf11": [2.53, 3.62, 5.85], "Hf12": [1.2, 1.51, 1.29], "Hf13": [2.42, 6.29, 8.42], "Hf14": [11.29, 7.45, 7.28], "Hf15": [5.84, 5.38, 6.86], "Hf16": [1.48, 0.86, 7.5], "Hf17": [9.59, 0.59, 2.69], "Hf18": [4.98, 1.98, 6.75], "O19": [6.54, 9.59, 6.0], "O20": [5.34, 0.03, 6.17], "O21": [5.98, 5.49, 8.83], "O22": [7.21, 1.67, 10.68], "O23": [5.86, 9.75, 2.57], "O24": [10.62, 7.07, 11.47], "O25": [10.53, 7.1, 2.91], "O26": [0.44, 6.56, 8.76], "O27": [6.72, 6.99, 5.91], "O28": [11.37, 9.42, 6.47], "O29": [9.76, 3.47, 5.84], "O30": [6.53, 2.09, 5.36], "O31": [7.47, 4.14, 2.76], "O32": [2.27, 10.68, 8.38], "O33": [4.5, 3.94, 6.6], "O34": [4.78, 9.69, 8.24], "O35": [9.92, 5.5, 7.9], "O36": [4.1, 11.14, 3.84], "O37": [10.92, 6.75, 5.5], "O38": [9.6, 9.0, 1.24], "O39": [0.94, 3.48, 1.36], "O40": [8.79, 10.44, 9.35], "O41": [4.07, 6.64, 6.83], "O42": [8.59, 7.06, 9.86], "O43": [3.47, 5.2, 9.66], "O44": [3.64, 10.18, 10.57], "O45": [4.86, 0.98, 9.79], "O46": [3.94, 9.11, 5.83], "O47": [4.98, 6.28, 3.23], "O48": [0.95, 9.36, 3.75], "O49": [2.9, 8.11, 9.14], "O50": [2.88, 7.24, 4.4], "O51": [5.47, 6.03, 11.29], "O52": [6.28, 4.71, 4.91], "O53": [9.72, 2.86, 8.24], "O54": [4.51, 0.02, 1.01], "O55": [0.67, 8.42, 0.95], "O56": [7.76, 8.18, 4.07], "O57": [0.88, 2.35, 5.79], "O58": [3.36, 9.27, 2.07], "O59": [7.47, 6.99, 1.95], "O60": [11.11, 0.34, 1.5], "O61": [1.78, 7.71, 6.72], "O62": [3.01, 4.6, 4.2], "O63": [3.63, 1.87, 4.95], "O64": [3.06, 2.02, 7.4], "O65": [8.87, 5.54, 4.36], "O66": [5.37, 3.51, 10.48], "O67": [1.83, 4.95, 7.04], "O68": [8.08, 4.77, 0.2], "O69": [8.18, 10.69, 3.71], "O70": [2.5, 6.3, 2.16], "O71": [0.56, 1.94, 8.87], "O72": [9.82, 1.42, 10.4], "O73": [8.67, 0.18, 6.36], "O74": [10.49, 8.63, 8.75], "O75": [10.81, 3.91, 10.33], "O76": [2.63, 1.03, 11.13], "O77": [8.84, 8.62, 6.59], "O78": [10.95, 2.26, 3.45], "O79": [10.83, 11.32, 4.65], "O80": [7.52, 8.84, 11.43], "O81": [8.19, 11.25, 1.25], "O82": [11.07, 0.33, 7.19], "O83": [8.67, 1.66, 4.22], "O84": [1.79, 11.28, 5.4], "O85": [9.98, 4.26, 1.9], "O86": [8.54, 2.22, 1.32], "O87": [6.26, 2.34, 8.23], "O88": [11.47, 4.84, 3.86], "O89": [7.74, 4.32, 6.9], "O90": [2.12, 1.01, 2.9], "Si91": [3.19, 7.68, 5.93], "Si92": [7.57, 8.34, 5.68], "Si93": [10.4, 6.05, 4.17], "Si94": [11.27, 3.71, 2.73], "Si95": [9.3, 4.13, 7.3], "Si96": [10.69, 7.78, 1.45], "Si97": [8.47, 3.89, 1.51], "Si98": [5.95, 2.17, 9.79], "Si99": [3.33, 9.64, 9.08], "Si100": [4.42, 10.41, 2.42], "Si101": [5.05, 9.92, 6.68], "Si102": [5.02, 5.05, 10.07], "Si103": [3.41, 5.94, 3.43], "Si104": [0.46, 10.37, 4.87], "Si105": [4.0, 0.22, 10.91], "Si106": [8.57, 1.3, 11.39], "Si107": [2.99, 0.63, 4.18], "Si108": [10.66, 2.5, 9.55], "Na109": [5.02, 7.17, 9.31]}}, "gap_in_hse06_ev": 6.04, "gap_in_r2scan_ev": 4.88, "levels": [{"charges": "+1/0", "above_valence_edge_in_hse06_ev": 5.1, "below_conduction_edge_in_hse06_ev": 0.93, "above_valence_edge_in_r2scan_ev": 4.21, "notes_on_hse06": ["Here a carrier lies mainly on the film's atoms beyond the defect's first neighbours at charge 0, in a trap that the film has anyway or that the defect made."]}], "states_in_hse06": [{"charge": "+1", "unpaired_electrons": 0, "lowest_of_the_charges_tried_at_fermi_levels": "below 5.10 eV", "formation_energy_in_r2scan_ev": -5.16, "correction_included_in_hse06_ev": 0.3, "bonds_of_the_added_Na": "O at 2.33, O at 2.35, O at 2.37, O at 2.69, O at 2.76 Å", "unpaired_electrons_tried_in_either_method": [0], "starts": {"HSE06": 1, "r²SCAN": 7}, "largest_force_ev_per_angstrom": 0.016, "relaxed_positions_of_atoms_that_moved_over_0.15_angstrom": {"Hf6": [1.76, 8.15, 2.62], "Na109": [3.53, 7.47, 11.33]}}, {"charge": "0", "unpaired_electrons": 1, "carriers": "some trapped elsewhere in the film", "lowest_of_the_charges_tried_at_fermi_levels": "above 5.10 eV", "formation_energy_in_r2scan_ev": -0.96, "bonds_of_the_added_Na": "O at 2.35, O at 2.37, O at 2.39, O at 2.70, O at 2.72 Å", "atoms_with_most_spin": [{"atom": "Hf17", "spin": 0.4, "from_the_added_atom_angstrom": 7.5, "bonds": "O at 1.95, O at 2.12, O at 2.16, O at 2.30, O at 2.32, O at 2.42, O at 2.52 Å"}, {"atom": "Hf1", "spin": 0.23, "from_the_added_atom_angstrom": 5.2, "bonds": "O at 1.96, O at 2.17, O at 2.18, O at 2.18, O at 2.26, O at 2.31, O at 2.32 Å"}], "unpaired_electrons_tried_in_either_method": [1], "starts": {"HSE06": 2, "r²SCAN": 21}, "largest_force_ev_per_angstrom": 0.013, "relaxed_positions_of_atoms_that_moved_over_0.15_angstrom": {"Hf6": [1.73, 8.13, 2.6], "Hf8": [9.17, 9.01, 10.38], "Hf17": [9.53, 0.43, 2.7], "O23": [5.78, 9.51, 2.47], "O24": [10.94, 6.57, 11.7], "O25": [10.7, 7.16, 2.97], "O38": [9.64, 8.72, 1.01], "O40": [8.65, 10.49, 9.24], "O42": [8.76, 7.01, 10.02], "O69": [7.7, 10.89, 3.62], "O78": [11.1, 2.21, 3.56], "O81": [8.21, 11.09, 1.09], "O85": [9.93, 4.04, 2.01], "O86": [8.42, 2.09, 1.33], "Si96": [10.78, 7.61, 1.39], "Si100": [4.39, 10.26, 2.42], "Na109": [3.64, 7.55, 11.35]}}]}